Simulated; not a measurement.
{"formula": "PdSn", "space_group": "Pnma", "property": "lattice thermal conductivity", "of": {"temperature_K": 300}, "method": {"name": "the phonons' Boltzmann equation with three-phonon, four-phonon and isotope scattering but none by electrons, and wave-like tunnelling between branches, on forces from r²SCAN", "program": "The DFT code, phono3py 4.13 and FourPhonon 1.3, with our own scripts for the force constants", "known_error": "In our test on six metals, against the lattice's part in published calculations that have the electrons' scattering, three came within 15% and three were about 2 to 4 times too high, and four carbides and nitrides that we checked for their high values were 4 to 9 times too high."}, "notes": ["The conductivity is a mean over directions, for the perfect lattice as it is at 0 K, whether or not that survives to this temperature.", "The force constants were fitted to the forces in 140 randomly displaced supercells, without the long-range forces of Born charges, which need a gap.", "In r²SCAN the crystal has no gap, or one of under 0.1 eV. Heat that electrons carry, which is most of a good metal's, is left out, and so is their scattering of phonons. In our test, InAs, InSb and black phosphorus, whose calculated gaps are under 0.1 eV, came within 13% of their measured conductivities. Cu, TiC and θ-TaN came within 15% of the lattice's part in published calculations that have that scattering, but W was 4 times as high. Al was about 2 to 3.5 times as high as published even without it. TiN, HfN, TaC and NbC, which were checked for their high values, were 4 to 9 times as high as published lattice parts.", "The strongest bonds set the cubic forces' share, which says little of a loosely held atom.", "The carriers' medians are weighted by the heat that each mode carries, and that of the free path needn't be the product of the other two. These medians follow whichever modes still carry the heat, so more scattering can raise them.", "Branches are counted from the lowest at each wavevector.", "The phonons' mesh has 1,215 wavevectors, and a listed mode's share of the heat is that of all its equivalent wavevectors together. The modes nearest Γ also stand for the longer waves that the mesh misses, so their shares, and those of the lowest frequencies, depend on the mesh.", "Tunnelling between branches is in the conductivity, and is left out of the shares of the heat and of the medians. Tunnelling isn't calculated again for any figure in grains, with one isotope or without four-phonon scattering.", "The grains' walls are taken to scatter every phonon.", "The heat capacity and the diffusivity too are the vibrations' alone.", "The supercells' electrons are smeared by 0.2 eV, which weakens any anomaly that comes from the Fermi surface.", "Wavevectors q are in the reciprocal axes of the conventional cell.", "The values leave out spin–orbit coupling."], "caution": "The crystal's structure or ground state is in some doubt; see the notes after the results.", "values": {"conductivity_W_per_m_K": 3.1, "conductivity_by_axis_W_per_m_K": {"a": 3.8, "b": 2.9, "c": 2.6}, "isotopically_pure_conductivity_W_per_m_K": 3.1, "conductivity_in_100_nm_grains_W_per_m_K": 2.4, "lattice_thermal_diffusivity_mm2_per_s": 1.5, "isochoric_heat_capacity_MJ_per_m3_K": 2.06, "heat_carriers": {"median_free_path_nm": 13, "median_speed_km_per_s": 2.0, "median_lifetime_ps": 6.4, "percent_of_heat_capacity_that_carries_half_the_heat": 2.2}, "frequency_below_which_heat_is_carried_cm-1": {"50%": 48, "90%": 116}, "percent_of_heat_by_frequency_cm-1": {"0 to 20": 11, "20 to 40": 29, "40 to 60": 22, "60 to 80": 11, "80 to 100": 8, "100 to 120": 9, "120 to 140": 5, "over 140": 3}, "percent_of_heat_by_branch": {"1": 26, "2": 18, "3": 24, "4": 5, "5": 2, "6": 2, "7 to 24": 24}, "modes_that_carry_the_most_heat": [{"branch": 3, "at": "q = (1/9, 0, 0)", "equivalent_wavevectors": 2, "frequency_cm-1": 24, "speed_km_per_s": 3.9, "lifetime_ps": 65, "percent_of_heat": 2.8}, {"branch": 3, "at": "q = (0, 1/15, 0)", "equivalent_wavevectors": 2, "frequency_cm-1": 21, "speed_km_per_s": 3.7, "lifetime_ps": 67, "percent_of_heat": 2.4}, {"branch": 3, "at": "q = (0, 1/15, 1/9)", "equivalent_wavevectors": 4, "frequency_cm-1": 31, "speed_km_per_s": 3.7, "lifetime_ps": 30, "percent_of_heat": 2.0}, {"branch": 3, "at": "q = (0, 0, 1/9)", "equivalent_wavevectors": 2, "frequency_cm-1": 20, "speed_km_per_s": 3.4, "lifetime_ps": 62, "percent_of_heat": 1.9}, {"branch": 3, "at": "q = (1/9, 0, 1/9)", "equivalent_wavevectors": 4, "frequency_cm-1": 35, "speed_km_per_s": 4.0, "lifetime_ps": 20, "percent_of_heat": 1.5}, {"branch": 3, "at": "q = (1/9, 1/15, 1/9)", "equivalent_wavevectors": 8, "frequency_cm-1": 44, "speed_km_per_s": 4.1, "lifetime_ps": 9.2, "percent_of_heat": 1.3}, {"branch": 1, "at": "q = (1/9, 1/15, 1/9)", "equivalent_wavevectors": 8, "frequency_cm-1": 16, "speed_km_per_s": 2.0, "lifetime_ps": 37, "percent_of_heat": 1.3}, {"branch": 3, "at": "q = (1/9, 1/15, 0)", "equivalent_wavevectors": 4, "frequency_cm-1": 38, "speed_km_per_s": 4.4, "lifetime_ps": 13, "percent_of_heat": 1.2}], "heat_capacity_weighted_anharmonic_linewidth_percent_of_frequency": 2.0, "cubic_forces_at_classical_thermal_displacements_percent_of_harmonic": 23, "four_phonon_percent_of_heat_carrying_phonons_scattering": 8, "tunnelling_percent_of_conductivity": 5}, "structure": {"cell": {"a": 6.095, "b": 3.945, "c": 6.478}, "sites": [["Pd", "4c", 0.009, 0.25, 0.1924], ["Sn", "4c", 0.1927, 0.25, 0.5916]], "relaxed_in": "r²SCAN", "starting_structure": "a measured one from the Crystallography Open Database"}, "ground_state": {"method": "r²SCAN", "program": "dft", "energy_above_hull_meV_per_atom": 0, "magnetic_order": "none"}, "notes_on_the_results": {"notes": ["The conductivity would be 9% higher without four-phonon scattering, and unchanged in the relaxation-time approximation.", "Our own correction for the longest sound waves, which phono3py's mesh samples poorly, gives 9% of the conductivity.", "A separate calculation of its harmonic spectrum, by frozen waves, found no imaginary mode at its own wavevectors.", "The remaining notes are on the crystal's structure and ground state.", "Learned potentials relaxed some other structures of this formula and put them higher, and DFT didn't calculate them, so one may still be lower."]}, "run_times": {"this_property": ["Drawing of randomly displaced supercells: 2 s on 4 vCPUs (AMD EPYC).", "r²SCAN single point, 144 runs: from 13 s (24 atoms, 42 k-points) to 65 s (40 atoms, 4×4×4 k-mesh) on 16 vCPUs (AMD EPYC), summing to 68 min.", "phono3py and FourPhonon, phonon Boltzmann transport with three-phonon scattering and randomly sampled four-phonon processes, after a fit of force constants to given forces (8 atoms, 1,215 three-phonon q-points): 5.0 min on 16 vCPUs (AMD EPYC).", "Together these used 19 vCPU-hours."]}}